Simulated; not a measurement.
{"formula": "TiRuIr6", "space_group": "P4/mmm", "property": "electric field gradients and quadrupole couplings", "method": {"name": "r²SCAN", "program": "dft", "known_error": "These runs use's own PAW data, which differ from the ground state's."}, "notes": ["The gradients are for atoms at rest. Vzz is the tensor's principal value of largest size. A coupling is the size of eQVzz/h, for the isotope's tabulated quadrupole moment Q (Stone, IAEA, INDC(NDS)-0833, 2021). A site's number counts its element's sites in the structure's order.", "Spin–orbit coupling is left out, which can move the gradients at and beside Ir. In our tests it moved some heavy elements' by next to nothing, and Bi's in Bi₂Se₃ by over half."], "caution": "Some of these results are doubtful; see the notes after them.", "structure": {"cell": {"a": 5.433, "c": 3.845}, "sites": [["Ti", "1a", 0, 0, 0], ["Ru", "1c", 0.5, 0.5, 0], ["Ir", "2f", 0, 0.5, 0], ["Ir", "4k", 0.2538, 0.2538, 0.5]], "relaxed_in": "r²SCAN", "starting_structure": "a calculated one from the Alexandria database"}, "values": {"sites": {"Ti": {"Vzz_1e21_V_per_m2": -0.27, "asymmetry": 0.0, "isotope": "49Ti", "quadrupole_coupling_size_MHz": 1.64, "highest_NQR_line_MHz": 0.351}, "Ru": {"Vzz_1e21_V_per_m2": 3.09, "asymmetry": 0.0, "isotope": "101Ru", "quadrupole_coupling_size_MHz": 34.3, "highest_NQR_line_MHz": 10.3}, "Ir1": {"Vzz_1e21_V_per_m2": -4.52, "asymmetry": 0.33, "Vzz_axis": "along c", "isotope": "191Ir", "quadrupole_coupling_size_MHz": 89.2, "highest_NQR_line_MHz": 45.4}, "Ir2": {"Vzz_1e21_V_per_m2": -2.31, "asymmetry": 0.51, "Vzz_axis": "at right angles to c", "isotope": "191Ir", "quadrupole_coupling_size_MHz": 45.7, "highest_NQR_line_MHz": 23.8}}}, "ground_state": {"method": "r²SCAN", "program": "dft", "energy_above_hull_meV_per_atom": 39, "magnetic_order": "none"}, "notes_on_the_results": {"notes": ["By Löwdin's projections in the DFT code, Ir1's d orbitals hold 7.87 electrons, and dxy + dx²−y² − (dxz + dyz)/2 − dz² is +0.03, with z along the axis of Vzz; Ir2's d orbitals hold 7.88 electrons, and dxy + dx²−y² − (dxz + dyz)/2 − dz² is +0.04, with z along the axis of Vzz. These counts move charge from anions to cations, so they compare only between sites with like neighbours, and to about 0.03 electron. A positive imbalance makes Vzz more positive, but uneven p orbitals, which aren't counted, often outweigh it.", "The gradient at Ir1 and Ir2 is less sure than the known error says.", "At Ti and Ru, a coarser mesh of k-points may change the gradient by up to a quarter, or by 0.04 × 10²¹ V/m² where it is small."]}, "run_times": {"this_property": ["r²SCAN single point with electric field gradients (8 atoms, 3,388 k-points): 86 s on 4 vCPUs (Intel Xeon).", "r²SCAN single point with electric field gradients on a coarser k-mesh as a check (8 atoms, 1,620 k-points): 69 s on 4 vCPUs (Intel Xeon).", "r²SCAN single point (8 atoms, 784 k-points): 21 s on 4 vCPUs (AMD EPYC).", "Together these used 12 vCPU-minutes."]}}